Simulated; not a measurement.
{"formula": "SrNiOsP2", "space_group": "I-4m2", "property": "relaxed structure and formation energy", "method": {"name": "r²SCAN", "program": "dft", "known_error": "On compounds other than oxides and halides in our tests, it missed measured formation enthalpies by 0.06 eV per atom and volumes by 1.6% on average. Its competing phases and elements may have used any of our builds. Put on one zero, their energies agreed within 0.13 meV per atom in nine of ten, but about one magnetic run in fifty ended in another state."}, "notes": ["A learned potential took the relaxation's first steps, and DFT finished it. No distortion of lower symmetry was looked for, except any that an order of spins or orbitals brings, so the crystal may be unstable against one.", "The values with spin–orbit coupling rest on a further run, with no atom moved. All the others leave it out.", "The hull is built from a list of measured and predicted phases of these elements, in the same method. Most of those were relaxed by a learned potential and then loosely by DFT, which in a few left the potential's cell as it was.", "In our tests the cohesive energies of 22 transition metals missed by 0.4 eV per atom on average, and a compound carries its elements' errors in proportion.", "The states at the Fermi level are averaged over about 0.1 eV.", "Our list of phases has no other structure of this formula, so none was compared."], "structure": {"cell": {"a": 3.81, "c": 12.227}, "sites": [["Sr", "2a", 0, 0, 0], ["Ni", "2c", 0, 0.5, 0.25], ["Os", "2d", 0, 0.5, 0.75], ["P", "4e", 0, 0, 0.3554]], "relaxed_in": "r²SCAN", "before_relaxation": {"source": "a calculated one from the Alexandria database", "space_group": "I-4m2", "cell": {"a": 3.854, "c": 12.115}, "sites": [["Sr", "2a", 0, 0, 0], ["Ni", "2c", 0, 0.5, 0.25], ["Os", "2d", 0, 0.5, 0.75], ["P", "4e", 0, 0, 0.3562]]}}, "values": {"formation_energy_eV_per_atom": -0.8, "energy_above_hull_meV_per_atom": 19, "cohesive_energy_eV_per_atom": 5.07, "band_gap_eV": 0.0, "states_at_fermi_level_per_eV_per_atom": 0.58, "unenhanced_sommerfeld_coefficient_mJ_per_K2_per_mol_of_atoms": 1.36, "density_g_per_cm3": 7.46, "volume_Å3_per_atom": 17.75, "magnetic_order": "none", "formation_energy_with_spin_orbit_eV_per_atom": -0.792, "band_gap_with_spin_orbit_eV": 0.0, "states_at_fermi_level_with_spin_orbit_per_eV_per_atom": 0.58, "dimensions_of_bonding": 3, "is_polar": false, "nearest_neighbours_Å": {"Ni–P": 2.3, "Os–P": 2.3, "Sr–P": 3.22}, "neighbours": {"Sr": "8 P at 3.22 Å [SrP₈ cube]", "Ni": "4 P at 2.30 Å and 4 Os at 2.69 Å [NiP₄ tetrahedron]", "Os": "4 P at 2.30 Å and 4 Ni at 2.69 Å [OsP₄ tetrahedron]", "P": "2 Ni at 2.30 Å, 2 Os at 2.30 Å and 4 Sr at 3.22 Å"}, "shortest_distances_of_other_pairs_Å": {"Sr–Ni": 3.6, "Sr–Os": 3.6, "Sr–Sr": 3.81, "Ni–Ni": 3.81, "Os–Os": 3.81}, "lowest_mixture_of_other_formulas": [{"formula": "SrOs2P2", "space_group": "I4/mmm", "share_of_atoms": 0.467, "formation_energy_eV_per_atom": -0.756, "structure_is_from": "the Materials Project"}, {"formula": "SrNi5P3", "space_group": "Cmcm", "share_of_atoms": 0.36, "formation_energy_eV_per_atom": -0.764, "structure_is_from": "the Materials Project"}, {"formula": "SrP", "space_group": "P-62m", "share_of_atoms": 0.133, "formation_energy_eV_per_atom": -1.251, "structure_is_from": "the Materials Project"}, {"formula": "OsP2", "space_group": "Pnnm", "share_of_atoms": 0.04, "formation_energy_eV_per_atom": -0.607, "structure_is_from": "the Materials Project"}], "energy_above_that_mixture_meV_per_atom": 19}, "notes_on_the_results": {"notes": ["Through its 8 P, Sr shares faces with 4 Sr, edges with 4 Sr, 4 Ni and 4 Os, and corners with 8 Ni and 8 Os. Through its 4 P, Ni shares edges with 4 Sr and 4 Os, and corners with 8 Sr and 4 Ni (Ni–P–Ni 112°). Through its 4 P, Os shares edges with 4 Sr and 4 Ni, and corners with 8 Sr and 4 Os (Os–P–Os 112°).", "The formation energy is relative to fcc Sr (ferromagnetic in r²SCAN, unlike the real metal; the moments lower that metal by about 8 meV per Sr atom), ferromagnetic fcc Ni, hcp Os and black P (measured enthalpies usually start from red P or else from white P, which lies higher).", "No lower state came from starting with parallel or opposed spins."]}, "run_times": {"relaxation_and_ground_state": ["The learned potential PET-OMat, first guess at the structure, which DFT may not use (5 atoms): 10 s on 4 vCPUs (AMD EPYC).", "r²SCAN single point, 10 runs: from 9 s (5 atoms, 100 k-points, spin-polarised) to 58 s (10 atoms, 200 k-points, spin-polarised, light settings) on 4 vCPUs (Intel Xeon), summing to 4.4 min.", "r²SCAN single point (10 atoms, 288 k-points, spin-polarised, light settings): 24 s on 16 vCPUs (Intel Xeon).", "r²SCAN relaxation, 2 runs (5 atoms, 5 steps): 18 s (400 k-points) and 51 s (972 k-points) on 4 vCPUs (Intel Xeon).", "r²SCAN single point with band energies (5 atoms, 512 k-points, bands at 210 k-points): 24 s on 4 vCPUs (Intel Xeon).", "r²SCAN single point with density of states (5 atoms, 243 k-points, 1,944-point k-mesh for the density of states): 13 s on 4 vCPUs (Intel Xeon).", "r²SCAN+SOC single point with density of states (5 atoms, 243 k-points, 1,944-point k-mesh for the density of states): 19 s on 16 vCPUs (Intel Xeon).", "Together these used 37 vCPU-minutes."]}}